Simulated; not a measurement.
{"material": "amorphous Sc₀.₈Zr₀.₂O₁.₆ on monolayer WSe₂", "family": "amorphous insulators on monolayer channels", "design": {"channel": "WSe2", "host": "Sc", "guest": "Zr", "share": 0.2, "nitrogen": 0}, "what": "one cell of amorphous Sc₀.₈Zr₀.₂O₁.₆", "formula": "Sc32Zr8O64", "method": "Quenched from the melt with the learned potential PET-MAD, which also gave the vibrations, and relaxed with its cell in r²SCAN (our DFT code). The gap with vibrations is from one snapshot, so its difference from the gap at rest is noisy. A gap is at Γ. It passes over one filled level for every 20 anions, and up to as many empty ones that are spread over fewer than ten atoms. Our DFT code is version 0.2.0, and VASP is version 6.6.1, in our patched build r10. PET-MAD gives forces in two ways, as the gradient of its energy and by a quicker direct prediction, which needn't agree with it. This cell was quenched with the gradient, and the glasses in the method's own check against measurements with the direct forces. The optical permittivity is from r²SCAN in VASP.", "check_against_measurements": {"summary": "This method failed its check, against 20 barriers for holes by photoemission on MoS₂ and WS₂ of one or more layers. A change of insulator was 1.31 eV off (root mean square), where 0.5 was allowed and predicting no change gives 1.28. The values were 1.0 eV off, and the worst, one each of TiO₂ and ZnO, 2.5 eV. Three changes of channel on silica were 0.95 eV off, against 0.57. Six conduction edges by internal photoemission were from 0.4 eV too low to 1.4 eV too high. These figures are from before hydrogen was tethered to the anions in the melt. The channel's gap, which the barrier for electrons subtracts, is unchecked, as are the density, the permittivity and the bonds.", "properties": {}}, "caveats": ["By our own rule, a cell is partly crystallised if its cations' strongest Bragg peak is over half a perfect crystal's. Glassy ones have 0.15 to 0.4 of it, and some lie between.", "The hybrid's gaps of these glasses can miss those of real films by about 2 eV either way. Silica's is 9.9 eV against a measured 8.9 (Afanas'ev and Stesmans, 2000)."], "quench_ps": 14.4, "partly_crystallised": false, "density_g_cm3": 3.975, "optical_permittivity_zz": 4.24, "gap_ev": {"r2scan": 4.301, "hse06": 5.434, "dielectric_dependent_pbe0": 6.064, "dielectric_dependent_pbe0_with_vibrations": 5.793}, "cations": {"Sc": {"anions_around": 5.906, "median_bond_angstrom": 2.103}, "Zr": {"anions_around": 6.25, "median_bond_angstrom": 2.105}}, "largest_force_left_ev_angstrom": 0.013, "structure_from_learned_potential": {"lattice_angstrom": [[11.026, 0.0, 0.0], [0.0, 11.026, 0.0], [0.0, 0.0, 11.026]], "sites_fractional": [["O", 0.3628, 0.8344, 0.9853], ["Sc", 0.6016, 0.2647, 0.3435], ["Sc", 0.3003, 0.0034, 0.9742], ["O", 0.9867, 0.2273, 0.8642], ["Sc", 0.4192, 0.8214, 0.4768], ["O", 0.1126, 0.8566, 0.3866], ["O", 0.931, 0.2265, 0.1406], ["Sc", 0.305, 0.7666, 0.1436], ["O", 0.7054, 0.6121, 0.4953], ["O", 0.4847, 0.4686, 0.6644], ["Sc", 0.6456, 0.9879, 0.5119], ["O", 0.2004, 0.4191, 0.6864], ["O", 0.8236, 0.225, 0.6763], ["O", 0.5417, 0.094, 0.633], ["Zr", 0.7856, 0.6096, 0.9209], ["Sc", 0.9128, 0.868, 0.7037], ["O", 0.3805, 0.2307, 0.7373], ["O", 0.4528, 0.2894, 0.4616], ["Sc", 0.2195, 0.2712, 0.8085], ["O", 0.9793, 0.6495, 0.963], ["O", 0.6028, 0.2925, 0.8093], ["Sc", 0.5347, 0.775, 0.9904], ["O", 0.6672, 0.6469, 0.2507], ["Zr", 0.0645, 0.5361, 0.8437], ["O", 0.7633, 0.9307, 0.6427], ["O", 0.122, 0.8116, 0.1281], ["O", 0.9021, 0.729, 0.2763], ["O", 0.3482, 0.7477, 0.3205], ["O", 0.3647, 0.0043, 0.8082], ["O", 0.8909, 0.4382, 0.935], ["Sc", 0.739, 0.8079, 0.1997], ["Sc", 0.1386, 0.7798, 0.5513], ["Sc", 0.569, 0.5225, 0.1651], ["O", 0.9758, 0.0248, 0.3283], ["O", 0.7423, 0.1615, 0.4185], ["O", 0.7594, 0.1758, 0.9553], ["O", 0.4431, 0.2003, 0.2472], ["Sc", 0.9244, 0.8605, 0.4145], ["O", 0.2863, 0.8814, 0.5812], ["Sc", 0.6644, 0.0339, 0.0351], ["Zr", 0.293, 0.5759, 0.3572], ["O", 0.1601, 0.1579, 0.2721], ["O", 0.9474, 0.7369, 0.5614], ["O", 0.0994, 0.0547, 0.0578], ["O", 0.8139, 0.7182, 0.7607], ["Sc", 0.3219, 0.0626, 0.641], ["Sc", 0.4833, 0.0155, 0.2303], ["O", 0.5909, 0.668, 0.8477], ["Zr", 0.3028, 0.2605, 0.3538], ["Sc", 0.5421, 0.4771, 0.8512], ["Sc", 0.4067, 0.2487, 0.0746], ["O", 0.2634, 0.128, 0.4763], ["Sc", 0.517, 0.0988, 0.8185], ["Sc", 0.8278, 0.2929, 0.5111], ["O", 0.6476, 0.1249, 0.2005], ["Sc", 0.0872, 0.0979, 0.4616], ["O", 0.9468, 0.9888, 0.8302], ["O", 0.2085, 0.5962, 0.1797], ["Sc", 0.0247, 0.6563, 0.1453], ["Zr", 0.7923, 0.3128, 0.8307], ["O", 0.0133, 0.2499, 0.5227], ["O", 0.1627, 0.6629, 0.7452], ["O", 0.902, 0.4711, 0.4715], ["O", 0.4773, 0.0909, 0.0109], ["Sc", 0.5496, 0.5177, 0.4922], ["Sc", 0.809, 0.5605, 0.3264], ["O", 0.4001, 0.6304, 0.5221], ["O", 0.1633, 0.134, 0.7047], ["Sc", 0.1235, 0.2428, 0.1069], ["O", 0.6804, 0.4843, 0.0114], ["O", 0.2605, 0.1966, 0.9749], ["Sc", 0.8298, 0.3766, 0.1088], ["Sc", 0.08, 0.4334, 0.5358], ["Zr", 0.3116, 0.563, 0.6834], ["Sc", 0.8166, 0.0849, 0.261], ["Sc", 0.5246, 0.2847, 0.631], ["Sc", 0.3083, 0.4991, 0.039], ["O", 0.3084, 0.9644, 0.1809], ["O", 0.5587, 0.8341, 0.5873], ["O", 0.8263, 0.9775, 0.1067], ["O", 0.1711, 0.6072, 0.5033], ["Sc", 0.6451, 0.8178, 0.7391], ["O", 0.1609, 0.4239, 0.9466], ["O", 0.7325, 0.74, 0.0294], ["Sc", 0.9843, 0.1276, 0.7134], ["O", 0.9227, 0.5044, 0.1899], ["O", 0.4565, 0.4921, 0.3227], ["O", 0.7361, 0.4913, 0.7595], ["O", 0.4663, 0.406, 0.0257], ["Sc", 0.9312, 0.0879, 0.9828], ["O", 0.5793, 0.8899, 0.1368], ["O", 0.0074, 0.9737, 0.5788], ["O", 0.4981, 0.9703, 0.3989], ["O", 0.7005, 0.3972, 0.2521], ["Zr", 0.1264, 0.9675, 0.2207], ["O", 0.7582, 0.9207, 0.3576], ["O", 0.2695, 0.3449, 0.1638], ["Zr", 0.8328, 0.5862, 0.6202], ["O", 0.3625, 0.5407, 0.8565], ["O", 0.9724, 0.4851, 0.6941], ["O", 0.66, 0.3663, 0.5102], ["O", 0.2092, 0.4075, 0.4047], ["O", 0.6107, 0.9354, 0.8759], ["O", 0.4415, 0.6381, 0.0919]]}, "structure_after_r2scan": {"lattice_angstrom": [[11.27, -0.357, 0.349], [-0.357, 10.927, 0.124], [0.349, 0.124, 10.853]], "sites_fractional": [["O", 0.368, 0.8321, 0.9894], ["Sc", 0.6058, 0.2575, 0.3373], ["Sc", 0.3026, 0.9976, 0.9735], ["O", 0.0289, 0.2338, 0.8684], ["Sc", 0.4205, 0.8246, 0.4813], ["O", 0.0925, 0.8519, 0.3692], ["O", 0.935, 0.2217, 0.1423], ["Sc", 0.2965, 0.7701, 0.1532], ["O", 0.7196, 0.6267, 0.5173], ["O", 0.4888, 0.4718, 0.6565], ["Sc", 0.6491, 0.9916, 0.5088], ["O", 0.1934, 0.4131, 0.6954], ["O", 0.8201, 0.2398, 0.6909], ["O", 0.581, 0.1111, 0.631], ["Zr", 0.7928, 0.6048, 0.9288], ["Sc", 0.9168, 0.8805, 0.7023], ["O", 0.3751, 0.2193, 0.7168], ["O", 0.457, 0.2644, 0.457], ["Sc", 0.2182, 0.2609, 0.8081], ["O", 0.9747, 0.6451, 0.9692], ["O", 0.583, 0.2909, 0.819], ["Sc", 0.5302, 0.7734, 0.9943], ["O", 0.6472, 0.635, 0.2977], ["Zr", 0.0626, 0.5152, 0.8562], ["O", 0.7767, 0.9072, 0.6078], ["O", 0.1265, 0.8144, 0.1179], ["O", 0.8869, 0.7259, 0.276], ["O", 0.3309, 0.7569, 0.3345], ["O", 0.3623, 0.9964, 0.8004], ["O", 0.8911, 0.4328, 0.9303], ["Sc", 0.7245, 0.7987, 0.2139], ["Sc", 0.1424, 0.7781, 0.5195], ["Sc", 0.578, 0.5293, 0.1563], ["O", 0.9689, 0.025, 0.3239], ["O", 0.7488, 0.1656, 0.4126], ["O", 0.7714, 0.1893, 0.9681], ["O", 0.4512, 0.2032, 0.2322], ["Sc", 0.9081, 0.8657, 0.4246], ["O", 0.2798, 0.8791, 0.5752], ["Sc", 0.6699, 0.0327, 0.0284], ["Zr", 0.3018, 0.5693, 0.3561], ["O", 0.1627, 0.1617, 0.2649], ["O", 0.9634, 0.7447, 0.5695], ["O", 0.098, 0.0555, 0.0502], ["O", 0.8195, 0.7253, 0.7734], ["Sc", 0.3023, 0.0618, 0.634], ["Sc", 0.4809, 0.017, 0.2247], ["O", 0.5884, 0.6679, 0.8513], ["Zr", 0.3144, 0.2644, 0.347], ["Sc", 0.537, 0.4844, 0.8409], ["Sc", 0.4218, 0.2533, 0.0584], ["O", 0.2508, 0.1272, 0.4681], ["Sc", 0.5177, 0.0839, 0.8061], ["Sc", 0.8199, 0.2973, 0.5162], ["O", 0.6524, 0.122, 0.1984], ["Sc", 0.077, 0.117, 0.446], ["O", 0.9179, 0.0104, 0.8239], ["O", 0.203, 0.5966, 0.19], ["Sc", 0.0229, 0.657, 0.1499], ["Zr", 0.7607, 0.3229, 0.8394], ["O", 0.0032, 0.2563, 0.53], ["O", 0.1754, 0.6464, 0.7697], ["O", 0.9036, 0.4759, 0.4744], ["O", 0.4843, 0.0868, 0.0044], ["Sc", 0.5611, 0.5387, 0.4774], ["Sc", 0.8045, 0.5509, 0.3325], ["O", 0.4074, 0.6307, 0.5158], ["O", 0.1578, 0.1232, 0.708], ["Sc", 0.1348, 0.2512, 0.0973], ["O", 0.6886, 0.4571, 0.0049], ["O", 0.2759, 0.1967, 0.9719], ["Sc", 0.8303, 0.3645, 0.1077], ["Sc", 0.079, 0.4354, 0.5421], ["Zr", 0.3101, 0.5617, 0.6861], ["Sc", 0.8178, 0.0822, 0.2542], ["Sc", 0.5217, 0.2891, 0.6223], ["Sc", 0.3105, 0.502, 0.0469], ["O", 0.3051, 0.9695, 0.1797], ["O", 0.5487, 0.8445, 0.5995], ["O", 0.8201, 0.9719, 0.0988], ["O", 0.1782, 0.6018, 0.5084], ["Sc", 0.6516, 0.8089, 0.7312], ["O", 0.1552, 0.4208, 0.976], ["O", 0.7001, 0.6911, 0.0616], ["Sc", 0.9836, 0.1511, 0.711], ["O", 0.9176, 0.4998, 0.1921], ["O", 0.452, 0.4781, 0.3225], ["O", 0.7353, 0.4997, 0.7643], ["O", 0.4711, 0.4251, 0.0234], ["Sc", 0.9392, 0.0967, 0.9835], ["O", 0.5794, 0.8865, 0.1384], ["O", 0.0042, 0.9924, 0.5719], ["O", 0.5032, 0.9781, 0.3984], ["O", 0.697, 0.3996, 0.2426], ["Zr", 0.1221, 0.9716, 0.2149], ["O", 0.7518, 0.9179, 0.3546], ["O", 0.2837, 0.3463, 0.1612], ["Zr", 0.8471, 0.5935, 0.6259], ["O", 0.3632, 0.5321, 0.8559], ["O", 0.9768, 0.4917, 0.6967], ["O", 0.662, 0.3772, 0.4935], ["O", 0.2134, 0.3998, 0.4108], ["O", 0.6182, 0.9308, 0.8689], ["O", 0.4366, 0.6413, 0.1124]]}, "run_times": ["r²SCAN and HSE06 on the channel in our DFT code, 2 runs (3 to 12 atoms): 24 to 45 s each on 16 vCPUs (AMD EPYC, Intel Xeon).", "melt and quench of the film with PET-MAD, 16 runs (142 atoms): 1,875 to 2,496 s each on 4 vCPUs (AMD EPYC).", "relaxation of the sheet on the film with PET-MAD and D3, 16 runs (178 atoms): 267 to 753 s each on 4 vCPUs (AMD EPYC, Intel Xeon).", "r²SCAN+rVV10 relaxation of the stack in our DFT code, 16 runs (178 atoms): 90 to 401 s each on 16 vCPUs (AMD EPYC, Intel Xeon).", "melt, quench and vibrations of the glass with PET-MAD, on its energy's gradient, 6 runs (104 atoms): 3,271 to 3,430 s each on 4 vCPUs (AMD EPYC).", "r²SCAN relaxation of the glass in our DFT code, 6 runs (104 atoms): 71 to 165 s each on 16 vCPUs (AMD EPYC, Intel Xeon).", "levels of the glass in our DFT code, once with HSE06 and twice with dielectric-dependent PBE0, 6 runs (104 atoms): 218 to 514 s each on 16 vCPUs (AMD EPYC, Intel Xeon)."]}